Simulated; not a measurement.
{"formula": "Mg3IrAg", "space_group": "Cmcm", "property": "plasma frequency and Fermi velocity", "method": {"name": "r²SCAN", "program": "The DFT code and BoltzTraP2 26.3.1", "known_error": "In our tests on 28 metals, its plasma frequencies missed the measured ones by 13% in the median and were mostly too high, most of all in the magnets Fe and FeSn, at 1.7 and 2.6 times the measured."}, "notes": ["BoltzTraP2 interpolated the bands from 523 irreducible k-points. The sums over the Fermi surface are at 300 K, without spin–orbit coupling. The plasma frequency is Drude's, unscreened. All electrons are taken to have one mean free path λ, which isn't calculated. Correlations that make electrons heavier are left out."], "values": {"plasma_frequency_eV": 5.25, "rms_fermi_velocity_1e5_m_per_s": 7.32, "resistivity_times_mean_free_path_1e-16_ohm_m2": 14.0, "lowest_plasma_frequency_eV": 4.51, "highest_plasma_frequency_eV": 5.61, "resistivity_times_mean_free_path_along_best_axis_1e-16_ohm_m2": 11.9, "resistivity_times_mean_free_path_along_worst_axis_1e-16_ohm_m2": 21.1}, "structure": {"cell": {"a": 4.607, "b": 16.117, "c": 4.604}, "sites": [["Mg", "4c", 0, 0.0598, 0.25], ["Mg", "4c", 0, 0.2486, 0.25], ["Mg", "4c", 0, 0.4341, 0.25], ["Ir", "4c", 0, 0.8511, 0.25], ["Ag", "4c", 0, 0.6568, 0.25]], "relaxed_in": "r²SCAN", "starting_structure": "a calculated one from the Alexandria database"}, "ground_state": {"method": "r²SCAN", "program": "dft", "energy_above_hull_meV_per_atom": 47, "magnetic_order": "none"}, "notes_on_the_results": {"notes": ["The plasma frequency is 5.61 eV along c, 5.56 along a and 4.51 along b, with a root mean square of 5.25. On their own k-mesh, these sums have 0.34 states per eV and atom at the Fermi level.", "The resistivity times λ is 11.9 × 10⁻¹⁶ Ω m² along c, 12.0 along a and 21.1 along b, with a harmonic mean of 14.0."]}, "run_times": {"this_property": ["r²SCAN single point with band energies, 5 runs (10 atoms, 280 k-points): from 9 s (bands at 84 k-points) to 21 s (bands at 320 k-points) on 16 vCPUs (AMD EPYC), summing to 65 s.", "BoltzTraP2, band interpolation and Boltzmann transport, 3 runs (10 atoms, 6 bands): from 8 s (84 irreducible k-points) to 10 s (523 irreducible k-points) on 4 vCPUs (AMD EPYC), summing to 26 s.", "Together these used 19 vCPU-minutes."]}}